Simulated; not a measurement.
{"formula": "MnRhGe", "space_group": "P-62m", "property": "orbital make-up of the electronic states", "method": {"name": "r²SCAN, with Löwdin's projections of the states", "program": "our DFT code", "known_error": "In our tests on 61 crystals, our DFT code and VASP agreed within 0.05 eV on a centre and 1 point on a share nine times in ten, but another choice of orbitals often changes a share by 10 to 60% of itself, and typically moves a centre by 0.1 eV, or by 0.3 for an early metal's d and 0.7 for a metal's p."}, "notes": ["Our DFT code projects the states on free atoms' orbitals, made orthogonal by Löwdin's method, and our own script averages over energy, so counts and shares are approximate.", "A shell's centre is the mean energy of the middle 80% of its filled states, over all its element's atoms, and its marks are the means around their 10% and 90% points. Its count includes its share of the bonds, so a formally empty shell has one too.", "Energies are from the Fermi level, and states are counted down to −12 eV, or −17 for Ge 4s and Ge 4p. A shell may have gaps between its marks, so its centre is a mean and needn't be a level. Weight in a distant band can pull a mark far out, and the centre too.", "Densities of states are of both spins, and are converged to about 5%, except beside narrow peaks and in dips. Those at the Fermi level are averaged over about 0.1 eV, so beside a steep edge they take in its tail.", "The rest of the states lies in shells that aren't named, such as most elements' outer s, or in no orbital, as between the atoms. Most metals' empty p shells aren't projected on, so their neighbours' counts and shares take in part of that weight.", "The remaining notes are on the crystal's structure and ground state.", "r²SCAN can give a metal moments that are too large, or that the real one lacks, and can choose the wrong order.", "r²SCAN's large moments on Mn made several metals' volumes over 5% too large in our tests."], "values": {"filled_shells": {"Mn 3d": {"electrons_per_atom": 5.5, "centre_eV": -3.23, "lower_mark_eV": -4.8, "upper_mark_eV": -1.4}, "Rh 4d": {"electrons_per_atom": 8.4, "centre_eV": -3.01, "lower_mark_eV": -5.3, "upper_mark_eV": -1.2}, "Ge 4s": {"electrons_per_atom": 1.4, "centre_eV": -9.74, "lower_mark_eV": -10.9, "upper_mark_eV": -4.6}, "Ge 4p": {"electrons_per_atom": 3.1, "centre_eV": -4.06, "lower_mark_eV": -6.1, "upper_mark_eV": -1.0}}, "states_at_the_fermi_level_per_eV_per_atom": 0.27, "mean_states_per_eV_per_atom_in_ranges_from_the_fermi_level": {"−1.5 to 0 eV": 0.56, "−0.3 to 0 eV": 0.28, "0 to 0.3 eV": 0.3, "0 to 1.5 eV": 0.46}, "shares_at_the_fermi_level_percent": {"Rh 4d": 40, "Mn 3d": 26, "Ge 4p": 23, "Ge 4s": 4, "the rest": 8}, "states_at_the_fermi_level_per_eV_per_atom_of_its_element": {"Mn 3d": 0.21, "Rh 4d": 0.32, "Ge 4s": 0.031, "Ge 4p": 0.18}}, "structure": {"cell": {"a": 6.509, "c": 3.624}, "sites": [["Mn", "3f", 0.4081, 0, 0], ["Rh", "3g", 0.7433, 0, 0.5], ["Ge", "1a", 0, 0, 0], ["Ge", "2d", "1/3", "2/3", 0.5]], "relaxed_in": "r²SCAN", "starting_structure": "a calculated one from the Materials Project"}, "ground_state": {"method": "r²SCAN", "program": "our DFT code", "energy_above_hull_meV_per_atom": 0, "magnetic_order": "ferromagnetic"}, "notes_on_the_results": {"notes": ["Within 1.5 eV of the Fermi level the density of states, per eV and atom and averaged over about 0.1 eV, is highest (1.22) at the lower end of that range. Within 1.5 eV of the Fermi level it is lowest (0.27) at +0.05 eV."]}, "run_times": {"this_property": ["Our DFT code, r²SCAN single point with density of states (9 atoms, 490 k-points, 2,592-point k-mesh for the density of states, spin-polarised): 53 s on 16 vCPUs (AMD EPYC)."]}}